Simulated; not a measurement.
{"formula": "K2Hg3Ge2S8", "space_group": "C2", "property": "Bader charges", "method": {"name": "r²SCAN+rVV10, with Bader's analysis of the density", "program": "our DFT code", "known_error": "In our tests on over 100 crystals, our DFT code's and VASP's mean charges of an element differed by 0.01 e in the median, and by about 0.3 e at most, in perchlorates, where our DFT code's match a calculation with all the electrons."}, "notes": ["Sites are numbered by element in the order of the structure's list, and are given only where an element's atoms differ by 0.05 e or more.", "A Bader charge is not an oxidation state: in a salt it's usually smaller, and in an alloy it also counts how the atoms share the space.", "Our own script averages the atoms' charges, and gives any maximum of the density on a bond between two like atoms of a non-metal or metalloid to those atoms.", "The values leave out spin–orbit coupling.", "The remaining notes are on the crystal's structure and ground state.", "The gap in r²SCAN+rVV10 is typically 20 to 30% too narrow, by our tests."], "values": {"mean_charges_e": {"K": 0.84, "Hg": 0.57, "Ge": 1.44, "S": -0.78}, "charges_of_unlike_sites_e": {"S1": -0.75, "S2": -0.77, "S3": -0.72, "S4": -0.89}, "mean_basin_volumes_Å3": {"K": 20.6, "Hg": 24.6, "Ge": 12.6, "S": 29.9}}, "structure": {"cell": {"a": 9.722, "b": 8.187, "c": 9.668, "beta": 93.86}, "sites": [["K", "4c", 0.2244, 0, 0.737], ["Hg", "2a", 0, 0.324, 0], ["Hg", "2a", 0, 0.8099, 0], ["Hg", "2b", 0, 0.6384, 0.5], ["Ge", "4c", 0.235, 0.4973, 0.7664], ["S", "4c", 0.0411, 0.3506, 0.7548], ["S", "4c", 0.0761, 0.8428, 0.2424], ["S", "4c", 0.2374, 0.6429, 0.5698], ["S", "4c", 0.2503, 0.1453, 0.0466]], "relaxed_in": "r²SCAN+rVV10", "starting_structure": "a measured one from the Crystallography Open Database"}, "ground_state": {"method": "r²SCAN+rVV10", "program": "our DFT code", "energy_above_hull_meV_per_atom": 0, "magnetic_order": "none"}, "run_times": {"this_property": ["Our DFT code, r²SCAN+rVV10 single point with Bader charges (15 atoms, 100 k-points): 18 s on 16 vCPUs (AMD EPYC)."]}}